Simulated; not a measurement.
{"formula": "Ti5O9", "space_group": "P-1", "property": "band gap", "method": {"name": "HSE06, without phonons or spin–orbit coupling", "program": "dft", "known_error": "In our tests on seven magnetic oxides of Ti or V, HSE06's gap was 0.9 to 2.2 eV wider than the measured one."}, "notes": ["Whether the gap is direct is judged in the zone of the magnetic cell, which is twice as large as the crystal's primitive cell and folds its bands.", "HSE06 can hold up moments and open a false gap in a compound that is really a metal, as many with one d electron or a mixed valence are.", "The remaining notes are on the crystal's structure and ground state.", "r²SCAN+U can choose the wrong magnetic order, or give one to a crystal that really has none.", "A U can give moments to a compound with one d electron that really has none, as it does the metal SrVO₃, and VO₂, whose ions really pair."], "structure": {"cell": {"a": 5.636, "b": 7.122, "c": 8.49, "alpha": 69.95, "beta": 75.2, "gamma": 71.5}, "sites": [["Ti", "1a", 0, 0, 0], ["Ti", "1c", 0, 0.5, 0], ["Ti", "2i", 0.269, 0.1769, 0.5775], ["Ti", "2i", 0.2775, 0.6747, 0.5829], ["Ti", "2i", 0.3544, 0.648, 0.2084], ["Ti", "2i", 0.3469, 0.1473, 0.2033], ["O", "2i", 0.0062, 0.6983, 0.7608], ["O", "2i", 0.0672, 0.6974, 0.4148], ["O", "2i", 0.0917, 0.6947, 0.0838], ["O", "2i", 0.2703, 0.9555, 0.1391], ["O", "2i", 0.2908, 0.9893, 0.7904], ["O", "2i", 0.3103, 0.9772, 0.4563], ["O", "2i", 0.3792, 0.3468, 0.9819], ["O", "2i", 0.4053, 0.3487, 0.3248], ["O", "2i", 0.423, 0.3618, 0.6323]], "relaxed_in": "r²SCAN+U (U = 1.4 eV on Ti)", "starting_structure": "a calculated one from the Open Quantum Materials Database"}, "values": {"band_gap_eV": 1.33, "gap_type": "indirect, but nearly direct", "least_direct_gap_eV": 1.35, "sizes_of_the_largest_moments_within_atomic_spheres_μB": {"Ti": 0.64}}, "ground_state": {"method": "r²SCAN+U", "program": "dft", "energy_above_hull_meV_per_atom": 2, "band_gap_eV": 0.7, "magnetic_order": "antiferromagnetic"}, "run_times": {"this_property": ["HSE06 single point with band energies (56 atoms, 16 k-points, bands at 6 k-points, spin-polarised): 3.6 min on 32 vCPUs (AMD EPYC)."]}}